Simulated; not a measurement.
{"formula": "NiMnSe2", "space_group": "P-4m2", "property": "one free layer's structure and bands, and the energy to peel it off the crystal", "method": {"name": "r²SCAN+rVV10", "program": "dft", "known_error": "Layers with moments or a Hubbard U are all but untested against measurement, and in our tests of r²SCAN+rVV10 on others its exfoliation energies lay within the wide scatter of measurements for three crystals and 35% under the one measurement for a fourth, and of gapless layers only graphene has been compared, whose work function it put 0.3 eV too low."}, "notes": ["The layer's values leave out spin–orbit coupling.", "The free layer keeps the order of spins that it has within the crystal, and no other was tried.", "r²SCAN can give a metal moments that the real one lacks, so the layer's may be false, and so may the bands that it has with them.", "The shortest contact between the crystal's layers is Se–Se.", "The layer was relaxed with about 14 Å of vacuum between its images, keeping its symmetry, and wasn't tested for distortions or unstable vibrations. Its cell is converged to about 0.3% by its stress, with any steps made between relaxations in fixed cells.", "The space group and the ground state are the bulk crystal's, as are the sizes of the errors in the later notes, though their warnings about the method hold for the layer too.", "The remaining notes are on the crystal's structure and ground state.", "Without a U, r²SCAN+rVV10 can turn an insulating sulfide or selenide with moments into a metal, as r²SCAN did GaV₄S₈ in our tests, though most such metals had no gap in HSE06 either.", "r²SCAN+rVV10 can give a metal moments that are too large, or that the real one lacks, and can choose the wrong order."], "caution": "The crystal's structure or ground state is in some doubt; see the notes after the results.", "structure": {"free_layer": {"layer_group_in_its_standard_setting": "p-4m2", "cell": {"a": 3.984, "b": 3.984, "gamma": 90.0}, "columns": ["element", "x", "y", "height_Å", "moment_within_its_sphere_μB"], "atoms": [["Ni", 0.0, 0.0, 0.0, -0.84], ["Mn", 0.5, 0.5, 0.0, 3.79], ["Se", 0.5, 0.0, -1.373, -0.1], ["Se", 0.0, 0.5, 1.373, -0.1]], "relaxed_in": "r²SCAN+rVV10"}, "bulk_crystal": {"cell": {"a": 3.993, "c": 5.215}, "sites": [["Ni", "1a", 0, 0, 0], ["Mn", "1b", 0.5, 0.5, 0], ["Se", "2g", 0, 0.5, 0.2618]], "relaxed_in": "r²SCAN+rVV10", "starting_structure": "a calculated one from the Alexandria database"}}, "values": {"exfoliation_energy_meV_per_Å2": 21.9, "exfoliation_energy_meV_per_atom": 87, "layer_band_gap_eV": 0.0, "layer_states_at_fermi_level_per_eV_per_atom": 0.6, "layer_gap_of_one_spin_eV": 1.59, "layer_work_function_eV": 4.93, "layer_magnetic_order": "ferrimagnetic", "layer_net_moment_μB_per_formula_unit": 3.0, "layer_thickness_between_outermost_nuclei_Å": 2.75, "layer_strain_when_freed_percent": -0.2, "layer_spacing_in_the_crystal_Å": 5.22, "shortest_contact_between_layers_Å": 3.76}, "ground_state": {"method": "r²SCAN+rVV10", "program": "dft", "energy_above_hull_meV_per_atom": 146, "magnetic_order": "ferrimagnetic", "kind_of_order_is_decided_in_this_method": false}, "notes_on_the_results": {"notes": ["The layer is a half-metal, whose Fermi level lies in the gap of one spin.", "The remaining notes are on the crystal's structure and ground state.", "The crystal's relaxation moved far from the starting structure.", "Another structure of this formula, one from the Materials Project in space group P-3m1, lies 141 meV per atom below the crystal.", "The magnetic order is undecided, since the lowest states are too close to rank with confidence."]}, "run_times": {"this_property": ["r²SCAN+rVV10 single point, 2 runs (4 atoms, 2,548 k-points, spin-polarised): 15 to 61 s each on 16 vCPUs.", "r²SCAN+rVV10 single point, 2 runs (4 atoms, 196 k-points, spin-polarised, cell with vacuum): 27 to 32 s each on 4 vCPUs (Intel Xeon).", "r²SCAN+rVV10 relaxation in a fixed cell, 3 runs (4 atoms, 196 k-points, spin-polarised, cell with vacuum, 3 steps): 9 to 13 s each on 16 vCPUs, summing to 33 s.", "r²SCAN+rVV10 single point with band energies (4 atoms, 196 k-points, bands at 111 k-points, spin-polarised, cell with vacuum): 15 s on 16 vCPUs (AMD EPYC).", "r²SCAN+rVV10 single point with band energies (4 atoms, 196 k-points, bands at 21 k-points, spin-polarised, cell with vacuum): 33 s on 4 vCPUs (Intel Xeon).", "Together these used 39 vCPU-minutes."]}}